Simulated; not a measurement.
{"formula": "Mg2HgCdSe4", "space_group": "I-42m", "property": "infrared spectrum", "method": {"name": "r²SCAN+rVV10, from the harmonic vibrations at Γ and the Born charges, with the response to a field in r²SCAN", "program": "our DFT code", "known_error": "In our tests of r²SCAN on 200 measured infrared and Raman lines of 41 crystals, half of the frequencies were within 1.6% and nine in ten within 7%, soft ones worst, but no intensity was compared with a measurement."}, "notes": ["By symmetry, the optical modes are 2A1 + 2B1, seen in Raman spectra alone; 4B2 + 6E, seen in both Raman and infrared spectra; and A2, seen in neither.", "Only a few kinds of bond are examined in naming a mode's motion, so it may also stretch others.", "The lines are at their harmonic, transverse frequencies. Stability away from Γ wasn't calculated. Intensities are areas, averaged over directions and for a mole of the formula as it's written. A relative one has the largest as 100, and is null where symmetry forbids the line. Brackets give the direction of the field that is absorbed. Only the main shares of the kinetic energy are given.", "The values leave out spin–orbit coupling.", "The remaining notes are on the crystal's structure and ground state.", "The gap in r²SCAN+rVV10 is typically 20 to 30% too narrow, by our tests.", "With spin–orbit coupling a gap in r²SCAN+rVV10 is usually too narrow, so it needn't be nearer the real one than the gap without."], "structure": {"cell": {"a": 6.047, "c": 11.946}, "sites": [["Mg", "4d", 0, 0.5, 0.25], ["Hg", "2a", 0, 0, 0], ["Cd", "2b", 0, 0, 0.5], ["Se", "8i", 0.2481, 0.2481, 0.3686]], "relaxed_in": "r²SCAN+rVV10", "starting_structure": "a calculated one from the Alexandria database"}, "values": {"infrared_active_lines": 10, "strongest_line_cm-1": 283, "its_intensity_km_per_mol": 689, "total_intensity_km_per_mol": 1808, "highest_polar_longitudinal_frequency_cm-1": 317, "lines": [{"frequency_cm-1": 36, "symmetry": "B2 (∥ c)", "relative_intensity": 0, "raman_active": true, "kinetic_energy": "Hg 47%, Cd 34%, Se 19%"}, {"frequency_cm-1": 42, "symmetry": "E (⊥ c)", "relative_intensity": 4, "raman_active": true, "kinetic_energy": "Se 44%, Hg 42%"}, {"frequency_cm-1": 67, "symmetry": "E (⊥ c)", "relative_intensity": 0, "raman_active": true, "kinetic_energy": "Cd 47%, Se 36%"}, {"frequency_cm-1": 94, "symmetry": "B1", "relative_intensity": null, "raman_active": true, "kinetic_energy": "Se 70%, Mg 30%"}, {"frequency_cm-1": 142, "symmetry": "B2 (∥ c)", "relative_intensity": 23, "raman_active": true, "kinetic_energy": "Se 49%, Cd 27%, Hg 21%"}, {"frequency_cm-1": 150, "symmetry": "E (⊥ c)", "relative_intensity": 20, "raman_active": true, "kinetic_energy": "Se 77%, Hg 18%"}, {"frequency_cm-1": 164, "symmetry": "A1", "relative_intensity": null, "raman_active": true, "kinetic_energy": "Se 100%"}, {"frequency_cm-1": 164, "symmetry": "A2", "relative_intensity": null, "raman_active": false, "kinetic_energy": "Se 100%"}, {"frequency_cm-1": 170, "symmetry": "E (⊥ c)", "relative_intensity": 40, "raman_active": true, "kinetic_energy": "Se 62%, Cd 35%", "motion": "stretches Cd–Se"}, {"frequency_cm-1": 173, "symmetry": "A1", "relative_intensity": null, "raman_active": true, "kinetic_energy": "Se 100%"}, {"frequency_cm-1": 192, "symmetry": "B2 (∥ c)", "relative_intensity": 1, "raman_active": true, "kinetic_energy": "Se 76%, Cd 22%", "motion": "stretches Cd–Se"}, {"frequency_cm-1": 265, "symmetry": "B1", "relative_intensity": null, "raman_active": true, "kinetic_energy": "Mg 70%, Se 30%", "motion": "stretches Mg–Se"}, {"frequency_cm-1": 283, "symmetry": "B2 (∥ c)", "relative_intensity": 69, "raman_active": true, "kinetic_energy": "Mg 90%", "motion": "stretches Mg–Se"}, {"frequency_cm-1": 283, "symmetry": "E (⊥ c)", "relative_intensity": 6, "raman_active": true, "kinetic_energy": "Mg 90%", "motion": "stretches Mg–Se"}, {"frequency_cm-1": 283, "symmetry": "E (⊥ c)", "relative_intensity": 100, "raman_active": true, "kinetic_energy": "Mg 76%, Se 24%", "motion": "stretches Mg–Se"}]}, "ground_state": {"method": "r²SCAN+rVV10", "program": "our DFT code", "energy_above_hull_meV_per_atom": 26, "magnetic_order": "none"}, "repeats": [{"of": "the infrared spectrum", "report": ["Where the record gives no value, any figure that this repeat has for it isn't a value either.", "The force constants were calculated again, by displacements in VASP with r²SCAN+rVV10, on the first calculation's structure, with no atom relaxed again. The highest mode lies at 283 cm⁻¹. The line at 283 cm⁻¹ moves to 283. The strengths rest on Born charges from finite fields in VASP with r²SCAN+rVV10. The strongest line, at 283 cm⁻¹ and of symmetry E, has 682 km/mol for each formula unit. All the infrared modes together have 1804, or 8.26 km/mol for each Å³. The strongest has 38% of the whole spectrum's strength."]}], "notes_on_the_results": {"notes": ["The Born charges, as means over directions and each element's atoms, are 1.91 for Mg, 2.57 for Hg, 2.22 for Cd and −2.15 for Se."]}, "run_times": {"this_property": ["Our DFT code, r²SCAN+rVV10 finite-difference Γ-point phonons with their ground state (8 atoms, 75 k-points): 30 s on 16 vCPUs (AMD EPYC).", "Our DFT code, r²SCAN DFPT permittivity and Born charges with their ground state (8 atoms, 75 k-points, 7×7×7 k-mesh for the density and further k-points of its own for the field's response): 2.1 min on 4 vCPUs (Intel Xeon 6975P-C).", "Together these used 17 vCPU-minutes."]}}